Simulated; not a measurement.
{"formula": "C5H5N6NaO", "space_group": "P2_1/c", "property": "refractive index and optical absorption", "method": {"name": "r²SCAN+rVV10 by independent particles, moved to HSE06's gap, without excitons, local fields, phonons or spin–orbit coupling", "program": "dft", "known_error": "In our tests on 54 crystals with direct gaps over 1.2 eV, it missed the refractive index measured below the gap by 3% on average, while Abbe numbers were about a quarter too high, and absorption near the edge was often only half the measured."}, "notes": ["Local fields would lower the index and the absorption most for light polarised perpendicular to its chains.", "Coordinates of k are in the reciprocal axes of the conventional cell.", "The remaining notes are on the crystal's structure and ground state.", "The gap in r²SCAN+rVV10 is typically 20 to 30% too narrow, by our tests."], "structure": {"cell": {"a": 6.19, "b": 9.56, "c": 12.525, "beta": 103.75}, "sites": [["Na", "4e", 0.0731, 0.0464, 0.3634], ["C", "4e", 0.2126, 0.6611, 0.59], ["C", "4e", 0.3968, 0.1585, 0.8794], ["C", "4e", 0.4065, 0.5836, 0.604], ["C", "4e", 0.4125, 0.6376, 0.1117], ["C", "4e", 0.4159, 0.015, 0.6183], ["O", "4e", 0.0527, 0.6109, 0.3226], ["N", "4e", 0.2134, 0.6997, 0.095], ["N", "4e", 0.2345, 0.0945, 0.6096], ["N", "4e", 0.3105, 0.2252, 0.6216], ["N", "4e", 0.392, 0.202, 0.3768], ["N", "4e", 0.4, 0.5933, 0.8653], ["N", "4e", 0.471, 0.7244, 0.8634], ["H", "4e", 0.0616, 0.1655, 0.1544], ["H", "4e", 0.052, 0.6097, 0.5754], ["H", "4e", 0.1896, 0.6656, 0.3409], ["H", "4e", 0.2386, 0.1045, 0.8674], ["H", "4e", 0.4044, 0.0295, 0.1025]], "relaxed_in": "r²SCAN+rVV10", "starting_structure": "a measured one from the Crystallography Open Database"}, "values": {"refractive_index_at_long_wavelengths": 1.76, "electronic_permittivity": 3.09, "refractive_index_at_589_nm": 1.8, "refractive_index_at_589_nm_by_polarisation": {"at 5° from c": 1.5, "nearly perpendicular to the bc plane": 1.86, "along b": 2.01}, "birefringence_at_long_wavelengths": 0.455, "birefringence_at_589_nm": 0.514, "abbe_number": 22, "onset_of_direct_absorption_at_1_per_μm_eV": 4.6, "onset_above_band_gap_eV": 0.06, "onset_of_direct_absorption_at_10_per_μm_eV": 4.66, "direct_absorption_at_589_nm_per_μm": 0, "efficiency_of_an_ideal_solar_cell_0.5_μm_thick_by_direct_absorption_percent": 0.0}, "ground_state": {"method": "r²SCAN+rVV10", "program": "dft", "energy_above_hull_meV_per_atom": 229, "magnetic_order": "none"}, "notes_on_the_results": {"notes": ["Every transition is moved up by 0.83 eV, which makes the least direct gap 4.54 eV, as in HSE06. That is also its band gap.", "The transition across r²SCAN+rVV10's least direct gap, at the zone-boundary point k = (0.5, 0, 0), is forbidden or nearly so: its Kane energy 2|p|²/m is under 0.01 eV. The first transition at that point whose mean Kane energy is 1 eV or more lies 0.24 eV higher.", "Some polarisation reaches 1 per μm at 4.57 eV, and at 4.73 eV all of them do, a spread of 0.16 eV. The first polarisation lies along b and the last perpendicular to the ab plane, 90° apart.", "Up to 12 eV, the mean ε₂, smoothed by 0.1 eV, has peaks of 4.3 at 5.1 eV, 2.6 at 6.4 eV, 3.6 at 7.1 eV and 1.3 at 9.3 eV.", "The onsets share the error of HSE06's gap. In our tests on crystals other than halides to which it gave 4 to 6 eV, HSE06 missed 14 measured band gaps by 0.4 eV on average, nearly always too narrow, and 28 edges of absorption by as much, either way."]}, "run_times": {"this_property": ["HSE06 single point with band energies (72 atoms, 12 k-points, bands at 6 k-points): 38 s on 32 vCPUs (AMD EPYC).", "r²SCAN+rVV10 single point with independent-particle optics (72 atoms, 30 k-points, 314 bands, k·p interpolation between the k-points): 58 s on 16 vCPUs (Intel Xeon).", "r²SCAN+rVV10 single point with independent-particle optics (72 atoms, 30 k-points, 1 k-point for the optics, 109 empty bands): 39 s on 16 vCPUs (AMD EPYC).", "Together these used 46 vCPU-minutes."]}}